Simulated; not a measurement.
{"formula": "La4ZnGeO", "space_group": "Cmcm", "property": "optical response and colour of a metal", "method": {"name": "r²SCAN", "program": "dft", "known_error": "In our tests on 21 metals, its reflectance near 633 nm missed the measured one by 4 percentage points in the median, but by 19 to 28 in copper, TiN and AuAl₂, and in an earlier test by 38 in VN."}, "notes": ["The spectrum is that of independent particles, without local fields or spin–orbit coupling. The free electrons' damping isn't calculated, but taken as 0.1 eV. The transitions between bands are smeared by 0.1 eV, and their lifetimes, which would smooth peaks and dips, are left out.", "A reflectance is a flat surface's at normal incidence, and the colour is that of its mirror reflection in daylight. They and ε are means over polarisations. The film is free-standing and has that mean ε, and the sunlight is AM1.5G. The sphere is far smaller than the wavelength, and a value for a range is a mean over photon energy.", "r²SCAN misplaces the f levels of La, so the transitions from or to them are unreliable.", "The lowest plasmon is taken as the first energy at which ε₁ rises through zero with an ε₂ under 2, or under 5 if that zero is sharp. The strongest peak of energy loss can lie far higher. Over 8 eV ε₁ often grazes zero, so the plasmon can be many eV wide, and another zero could have counted. Its energy hasn't been tested against measurement."], "values": {"unscreened_plasma_energy_of_free_electrons_eV": 2.44, "least_unscreened_plasma_energy_over_polarisations_eV": 2.31, "polarisation_of_plasmon_and_onset": "none, as they are those of the mean ε", "lowest_plasmon_eV": 9.09, "interband_onset_eV": null, "reflectance_percent": {"450 nm": 45, "550 nm": 48, "633 nm": 54, "650 nm": 54}, "permittivity_at_633_nm": {"ε1": -3.0, "ε2": 16}, "interband_ε2": {"0.5 eV": 38, "0.75 eV": 33, "1 eV": 28, "1.25 eV": 28, "1.5 eV": 22, "2 eV": 15, "3 eV": 9.5, "5 eV": 6.0}, "plasmonic_quality_−ε1/ε2_at_633_nm": 0.19, "colour_CIELAB": {"L*": 75, "a*": 4, "b*": 4, "C*": 6}, "sunlight_absorbed_by_an_opaque_piece_percent": 47, "daylight_through_a_10_nm_film_percent": 34, "width_of_hyperbolic_range_eV": 0.0, "absorption_of_a_small_sphere_in_water_um2_per_um3": {"400 to 700 nm": 22, "700 to 1350 nm": 5.9}, "mean_interband_ε2_from_800_to_2500_nm": 30}, "structure": {"cell": {"a": 6.87, "b": 16.163, "c": 6.87}, "sites": [["La", "4c", 0, 0.0717, 0.25], ["La", "4c", 0, 0.4312, 0.25], ["La", "8d", 0.25, 0.25, 0], ["Zn", "4c", 0, 0.6192, 0.25], ["Ge", "4c", 0, 0.8856, 0.25], ["O", "4c", 0, 0.2529, 0.25]], "relaxed_in": "r²SCAN", "starting_structure": "a calculated one from the Alexandria database"}, "ground_state": {"method": "r²SCAN", "program": "dft", "energy_above_hull_meV_per_atom": 85, "magnetic_order": "none"}, "notes_on_the_results": {"notes": ["The free electrons' plasma energy is 2.44 eV (2.5 along a, 2.5 along b and 2.3 along c). The mean ε₁ first rises through zero at 0.44 eV, but with an ε₂ of 42 that is too damped to count as a plasmon. The lowest zero that is sharp, or has little loss, is the plasmon at 9.09 eV.", "The mean ε₂ of the transitions between bands is already over 1 at 0.3 eV, the lowest energy that is looked at, so no onset is given. A clear window, in which it stays under 1 just above the plasmon, is looked for only where the plasmon lies under 5 eV.", "At 633 nm, depending on the polarisation, it reflects 53% along a, 57% along b and 52% along c, a contrast of 5 points.", "The absorption of a small sphere of it in water has no strong, clear peak between 0.5 and 5 eV, but rises to 70 μm² per μm³ by 5 eV. The sphere's plasmon needs ε₁ near −3.5 and a small ε₂.", "From 3.72 eV to 4.99 eV, ε₁ is negative for one polarisation and positive for another, and that is the widest of several such stretches. But to count as hyperbolic it has to be larger in size than ε₂ in both, and no such range is 0.05 eV wide. Within that stretch it comes nearest at 4.48 eV, where ε is −0.62 + 6.7i along a, 1.2 + 6.5i along b and −1.1 + 5.9i along c."]}, "run_times": {"this_property": ["r²SCAN single point with independent-particle optics (14 atoms, 160 k-points, 80-point k-mesh for the optics, 278 bands, k·p interpolation between the k-points): 9.2 min on 4 vCPUs (Intel Xeon)."]}}